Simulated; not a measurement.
{"formula": "Ca2HfPt4Ga3", "space_group": "P-4m2", "property": "optical response and colour of a metal", "method": {"name": "r²SCAN", "program": "dft", "known_error": "In our tests on 21 metals, its reflectance near 633 nm missed the measured one by 4 percentage points in the median, but by 19 to 28 in copper, TiN and AuAl₂, and in an earlier test by 38 in VN."}, "notes": ["The spectrum is that of independent particles, without local fields or spin–orbit coupling. The free electrons' damping isn't calculated, but taken as 0.1 eV. The transitions between bands are smeared by 0.1 eV, and their lifetimes, which would smooth peaks and dips, are left out.", "A reflectance is a flat surface's at normal incidence, and the colour is that of its mirror reflection in daylight. They and ε are means over polarisations. The film is free-standing and has that mean ε, and the sunlight is AM1.5G. The sphere is far smaller than the wavelength, and a value for a range is a mean over photon energy.", "The lowest plasmon is taken as the first energy at which ε₁ rises through zero with an ε₂ under 2, or under 5 if that zero is sharp. The strongest peak of energy loss can lie far higher. Over 8 eV ε₁ often grazes zero, so the plasmon can be many eV wide, and another zero could have counted. Its energy hasn't been tested against measurement."], "structure": {"cell": {"a": 4.151, "c": 11.191}, "sites": [["Ca", "2g", 0, 0.5, 0.2646], ["Hf", "1a", 0, 0, 0], ["Pt", "1c", 0.5, 0.5, 0.5], ["Pt", "1d", 0, 0, 0.5], ["Pt", "2g", 0, 0.5, 0.8524], ["Ga", "1b", 0.5, 0.5, 0], ["Ga", "2g", 0, 0.5, 0.6294]], "relaxed_in": "r²SCAN", "starting_structure": "a calculated one from the Alexandria database"}, "values": {"unscreened_plasma_energy_of_free_electrons_eV": 2.9, "least_unscreened_plasma_energy_over_polarisations_eV": 1.96, "polarisation_of_plasmon_and_onset": "across c", "lowest_plasmon_eV": 13.46, "interband_onset_eV": null, "reflectance_percent": {"450 nm": 47, "550 nm": 50, "633 nm": 60, "650 nm": 61}, "permittivity_at_633_nm": {"ε1": -7.4, "ε2": 16}, "interband_ε2": {"0.5 eV": 78, "0.75 eV": 60, "1 eV": 38, "1.25 eV": 26, "1.5 eV": 26, "2 eV": 15, "3 eV": 8.9, "5 eV": 7.0}, "plasmonic_quality_−ε1/ε2_at_633_nm": 0.47, "colour_CIELAB": {"L*": 78, "a*": 2, "b*": 5, "C*": 6}, "sunlight_absorbed_by_an_opaque_piece_percent": 42, "daylight_through_a_10_nm_film_percent": 32, "width_of_hyperbolic_range_eV": 0.0, "absorption_of_a_small_sphere_in_water_um2_per_um3": {"400 to 700 nm": 22, "700 to 1350 nm": 5.7}, "mean_interband_ε2_from_800_to_2500_nm": 42}, "ground_state": {"method": "r²SCAN", "program": "dft", "energy_above_hull_meV_per_atom": 48, "magnetic_order": "none"}, "notes_on_the_results": {"notes": ["The free electrons' plasma energy is 2.90 eV (3.3 across c and 2.0 along c). The plasmon is given for light polarised across c, where the crystal conducts best. That polarisation's ε₁ first rises through zero at 2.20 eV, but with an ε₂ of 11 that is too damped to count as a plasmon. The lowest zero that is sharp, or has little loss, is the plasmon at 13.46 eV.", "For light polarised across c, the ε₂ of the transitions between bands is already over 1 at 0.3 eV, the lowest energy that is looked at, so no onset is given. A clear window, in which it stays under 1 just above the plasmon, is looked for only where the plasmon lies under 5 eV.", "At 633 nm, by axis, ε is −3.8 + 14i across c and −15 + 19i along c. Depending on the polarisation, it reflects 54% across c and 70% along c, a contrast of 16 points.", "The absorption of a small sphere of it in water has no strong, clear peak between 0.5 and 5 eV, but rises to 56 μm² per μm³ by 5 eV. The sphere's plasmon needs ε₁ near −3.5 and a small ε₂.", "From 5.20 eV to 6.04 eV, ε₁ is negative for one polarisation and positive for another, and that is the widest of several such stretches. But to count as hyperbolic it has to be larger in size than ε₂ in both, and no such range is 0.05 eV wide. Within that stretch it comes nearest at 5.61 eV, where ε is 0.68 + 6.1i across c and −0.74 + 6.5i along c."]}, "run_times": {"this_property": ["r²SCAN single point with independent-particle optics (10 atoms, 324 k-points, 162-point k-mesh for the optics, 172 bands, k·p interpolation between the k-points): 2.0 min on 4 vCPUs (AMD EPYC)."]}}